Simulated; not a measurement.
{"formula": "CsAc(SeO4)2", "space_group": "P-3", "property": "electric field gradients and quadrupole couplings", "method": {"name": "r²SCAN", "program": "dft", "known_error": "In our tests on 74 crystals, 83 quadrupole couplings of various elements lay typically 10% from the measured ones, and within 25% four times in five, though small ones can be far off."}, "notes": ["The gradients are for atoms at rest. Vzz is the tensor's principal value of largest size. A coupling is the size of eQVzz/h, for the isotope's tabulated quadrupole moment Q (Stone, IAEA, INDC(NDS)-0833, 2021). A site's number counts its element's sites in the structure's order.", "We haven't compared a gradient at Ac with measurement, so the known error doesn't cover it.", "The values leave out spin–orbit coupling.", "The remaining notes are on the crystal's structure and ground state.", "The gap in r²SCAN is typically 20 to 30% too narrow, by our tests."], "values": {"sites": {"Cs": {"Vzz_1e21_V_per_m2": 5.76, "asymmetry": 0.0, "isotope": "133Cs", "quadrupole_coupling_size_MHz": 0.478, "highest_NQR_line_MHz": 0.102}, "Ac": {"Vzz_1e21_V_per_m2": -23.0, "asymmetry": 0.0}, "Se": {"Vzz_1e21_V_per_m2": -5.98, "asymmetry": 0.0}, "O1": {"Vzz_1e21_V_per_m2": 18.1, "asymmetry": 0.0, "Vzz_axis": "along c (towards a neighbouring Se)", "isotope": "17O", "quadrupole_coupling_size_MHz": 11.2, "highest_NQR_line_MHz": 3.36}, "O2": {"Vzz_1e21_V_per_m2": 16.5, "asymmetry": 0.02, "Vzz_axis": "towards a neighbouring Se", "isotope": "17O", "quadrupole_coupling_size_MHz": 10.2, "highest_NQR_line_MHz": 3.07}}}, "structure": {"cell": {"a": 5.655, "c": 9.174}, "sites": [["Cs", "1a", 0, 0, 0], ["Ac", "1b", 0, 0, 0.5], ["Se", "2d", "1/3", "2/3", 0.2618], ["O", "2d", "1/3", "2/3", 0.0857], ["O", "6g", 0.0869, 0.3738, 0.3273]], "relaxed_in": "r²SCAN", "starting_structure": "a calculated one from the Alexandria database"}, "ground_state": {"method": "r²SCAN", "program": "dft", "energy_above_hull_meV_per_atom": 33, "magnetic_order": "none"}, "notes_on_the_results": {"notes": ["By Löwdin's projections, O1's p orbital along the axis of Vzz holds 1.34 electrons, and the two across it 1.78 each on average; O2's p orbital along the axis of Vzz holds 1.37 electrons, and the two across it 1.79 each on average. These counts move charge from anions to cations, so they compare only between sites with like neighbours, and to about 0.03 electron. In our tests such counts followed large changes of a gradient, but not always those of about 10%.", "The remaining notes are on the crystal's structure and ground state.", "The crystal lies 33 meV per atom above another structure of this formula, one built by analogy with a form of NaPrSe₂O₈, in space group C2/m."]}, "run_times": {"this_property": ["r²SCAN single point with electric field gradients (12 atoms, 196 k-points): 29 s on 4 vCPUs (Intel Xeon).", "r²SCAN single point (12 atoms, 196 k-points): 37 s on 4 vCPUs (Intel Xeon).", "Together these used 4.4 vCPU-minutes."]}}